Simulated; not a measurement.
{"film": "amorphous InGaZnO₄ (cooled at 3 K/ps)", "defect": "an oxygen vacancy", "method": "Plane-wave PAW DFT in VASP 6.6.1, with the potentials In_d, Ga_d_GW, Zn, O and H, at 450 eV, in a periodic amorphous cell of about 72 metal atoms, made self-consistent at the one k-point (¼, ¼, ¼). Each run begins with a rough one in PBEsol, which in a charged cell gives a BRMIX warning, as it starts from neutral atoms. Every run is a single point at a structure that r²SCAN relaxed in our DFT code, in a cell that a learned potential had quenched. A defect's structure is a minimum from a search about one site. It needn't be the lowest there, nor its charge the stable one. The cell has one defect for about 100 O, and a uniform background cancels any charge. Its O are matched to the perfect film's by the least movement, which also names any vacant site, and a distance from the defect is from the nearest of that site and its H. r²SCAN and LAK are meta-GGAs, and HSE06 is a screened hybrid. A quadrupole coupling, as NMR sees it, is C_Q = eQV_zz/h, where V_zz is the largest principal value in size of the electric field gradient at the nucleus, with the atoms at rest and no spin. η is that tensor's asymmetry, from 0 to 1, and near 1 the sign of C_Q means little. Q is 2.85783 for ²H, −25.58 for ¹⁷O, 772 for ¹¹⁵In, 107 for ⁷¹Ga and 122 for ⁶⁷Zn, in mb (Pyykkö, Mol. Phys. 116, 1328, 2018), the last good to 8%. The cores are frozen, so their polarisation is left out. The atoms described are any H, any hydroxyl's O, the nearest metal to any H on metal and, where electrons are trapped, the nearby metal or pair of metals whose spheres gain most s electrons in r²SCAN. Beside an H, those must also match the metals that hold the electrons in our DFT code. If that leaves no O or no metal, the most changed one is added, which is that within 4 Å whose 1s level the defect moves most, up or down. In, Ga and Zn count as bonded to O within 2.65, 2.35 and 2.5 Å, and to H within 2.45, 2.2 and 2.25, and H to O within 1.3.", "film's_making": "The film is modelled by 8 cubic, periodic and stoichiometric cells of 168 atoms, with no surface and no hydrogen of their own. A learned potential cooled each from a melt, at 3 K/ps from 1,900 to 700 K, at no pressure. r²SCAN relaxed the cells to zero pressure, though a cube keeps a shear stress of about 1 GPa, and aged them: it put a vacancy (neutral, and +2) or a proton at each O, or a hydride beside each metal atom, relaxed, undid that and relaxed again, and kept any form that was over 0.04 eV lower with no O–O or metal–metal bond. A wider search can still find lower ones. A sputtered or ALD film isn't made so, and its structure may differ.", "known_errors": "Against PySCF's r²SCAN with all electrons in 11 small molecules, the gradients at In, Ga and Zn were on average 10 to 12% too small with the usual potentials, and 2 to 4% with semicore ones, which free the next s and p shells. With either they were about 4% too small at O, and 3% too large at H. In four cells of amorphous InGaZnO₄, semicore potentials raised In's by 10%, Ga's by 9% and Zn's by 4%. No value here is corrected for that. In five defects' cells with the usual potentials, a cutoff of 600 eV or four k-points moved an element's in r²SCAN by under 1% on average. No larger cell was tried, and no second code has repeated a film.", "lab_check": "Against seven measured couplings of Zn, Ga and O in crystalline oxides and hydroxides, r²SCAN's median miss was 20%, which misses our bar of 15%, LAK's 20% and HSE06's 18%. r²SCAN's were 20 to 26% too small at three Ga, 43% at the one Zn, and up to 17% too large at three O. With semicore potentials, which we tried afterwards, its median miss was 18%. We found none at In or H, or in a film.", "series": "Quadrupole couplings: oxygen vacancies in amorphous InGaZnO₄ (cooled at 3 K/ps)", "cell": {"name": "cell 4, site 98", "atoms_with_no_defect": "In24 Ga24 Zn24 O96", "side_Å": 12.76, "film's_density_g/cm³": 5.88}, "charge": "0", "metals_about_the_vacant_site_in_the_perfect_film": "InGaZn", "atoms_within_4_Å_of_the_defect_or_described_below,_by_their_numbers_in_this_cell,_xyz_in_Å": "the vacant site: 0.00 0.00 0.00; Ga 31: -0.06 0.13 -1.46; Zn 53: -1.42 -0.19 1.05; In 5: 1.68 -0.43 0.40; O 130: -1.65 -0.84 -1.03; O 131: -0.63 1.14 2.41; O 95: -0.59 1.82 -2.07; O 94: 2.03 1.44 -1.54; O 139: 1.33 -2.48 1.29; O 161: 1.27 2.71 1.35; O 82: 0.24 -0.21 -3.28; O 121: -1.66 -1.66 2.34; O 80: 2.29 -1.95 -1.48; O 83: -3.25 0.36 0.79; O 81: 2.15 -0.24 2.61; In 7: 0.91 3.11 -1.09; Zn 55: -1.37 -2.71 -1.63; Ga 36: -0.67 3.02 1.64; Ga 43: -3.35 -0.06 -1.02; O 155: -0.92 -3.45 0.22; O 162: -0.90 3.54 -0.09; Ga 25: -0.31 -3.05 2.01; O 105: 3.65 0.22 0.42; In 21: 1.43 1.57 3.25; Zn 64: 1.73 -3.53 -0.37; Zn 54: -2.13 2.95 -1.64", "nuclei": [{"nucleus": "¹⁷O of atom 130", "is": "the most changed O within 4 Å", "neighbours_(and_how_many_O_each_metal_has)": "Ga at 1.88 Å (4 O), Ga at 1.92 Å (3 O), Zn at 1.98 Å (4 O), Zn at 2.19 Å (4 O)", "from_the_defect_Å": 2.12, "in_the_perfect_film": "Ga at 1.81 Å (4 O), Ga at 1.84 Å (4 O), Zn at 1.92 Å (4 O)", "moved_from_there_Å": 0.64, "in_the_perfect_film_in_r²SCAN": {"C_Q_MHz": 5.79, "η": 0.17}, "C_Q_MHz": {"r²SCAN": 2.96, "LAK": 2.73, "HSE06": 3.07}, "η": {"r²SCAN": 0.38, "LAK": 0.38, "HSE06": 0.4}}, {"nucleus": "¹¹⁵In of atom 5", "is": "a metal with a share of the trapped electrons", "neighbours": "O at 2.08, 2.26, 2.27 and 2.49 Å; nearest metal Ga at 2.61 Å", "from_the_defect_Å": 1.78, "in_the_perfect_film": "O at 2.03, 2.06, 2.29, 2.31, 2.32 and 2.34 Å; nearest metal Zn at 3.20 Å", "moved_from_there_Å": 0.3, "s_electrons_gained_in_r²SCAN": 0.13, "in_the_perfect_film_in_r²SCAN": {"C_Q_MHz": -358, "η": 0.33}, "C_Q_MHz": {"r²SCAN": -409, "LAK": -418, "HSE06": -436}, "η": {"r²SCAN": 0.68, "LAK": 0.66, "HSE06": 0.66}}, {"nucleus": "⁷¹Ga of atom 31", "is": "a metal with a share of the trapped electrons", "neighbours": "O at 1.87, 1.87 and 1.92 Å; nearest metal In at 2.61 Å", "from_the_defect_Å": 1.47, "in_the_perfect_film": "O at 1.81, 1.81, 1.84 and 1.85 Å; nearest metal Ga at 2.79 Å", "moved_from_there_Å": 0.55, "s_electrons_gained_in_r²SCAN": 0.05, "in_the_perfect_film_in_r²SCAN": {"C_Q_MHz": 27.4, "η": 0.46}, "C_Q_MHz": {"r²SCAN": -20.3, "LAK": -21.7, "HSE06": -21.1}, "η": {"r²SCAN": 0.18, "LAK": 0.18, "HSE06": 0.18}}], "other_atoms_within_4_Å": {"columns": "the atom (and its neighbours), its distance from the defect in Å, C_Q in MHz in the perfect film in r²SCAN, the same here in r²SCAN, LAK and HSE06, and η here in r²SCAN", "rows": ["Zn 53 (4 O) 1.78 -21.3 -13.3 -13.3 -13.8 0.42", "O 131 (In2GaZn) 2.74 4.99 4.74 4.50 4.91 0.55", "O 95 (InGa2Zn) 2.82 1.93 2.59 2.46 2.63 0.69", "O 94 (In2, was In3) 2.92 3.52 3.76 3.49 4.06 0.34", "O 139 (In2GaZn) 3.10 3.19 -2.78 -2.71 -2.89 0.80", "O 161 (In2Ga2) 3.28 -3.80 -3.82 -3.69 -3.90 0.93", "O 82 (In2Ga2) 3.29 -2.10 -2.74 -2.60 2.83 0.94", "O 121 (InGaZn2) 3.31 3.34 2.81 2.73 2.84 0.25", "O 80 (In2GaZn) 3.35 2.57 3.07 2.93 3.22 0.60", "O 83 (GaZn2) 3.36 4.04 3.92 3.59 4.09 0.70", "O 81 (In4) 3.39 -1.59 1.84 1.76 1.90 0.92", "In 7 (6 O) 3.42 304 343 341 360 0.31", "Zn 55 (4 O) 3.44 19.9 20.3 20.8 20.7 0.93", "Ga 36 (5 O) 3.50 20.9 21.8 22.0 22.6 0.27", "Ga 43 (4 O) 3.50 -14.7 15.3 15.3 15.9 0.58", "O 155 (Ga2Zn) 3.57 4.56 4.49 4.21 4.66 0.26", "O 162 (InGaZn) 3.65 3.47 3.33 3.05 3.56 0.69", "Ga 25 (5 O) 3.67 -11.1 -12.4 -12.6 -13.0 0.43", "O 105 (In3) 3.68 3.91 4.06 3.75 4.30 0.42", "In 21 (6 O) 3.88 168 207 205 213 0.51", "Zn 64 (4 O) 3.95 -22.9 -20.9 -21.4 -21.7 0.66", "Zn 54 (5 O) 3.99 13.7 18.5 19.0 18.7 0.84"]}, "run_times": ["r²SCAN ground state, with core levels and field gradients, in VASP, 2 runs (167 to 168 atoms): 810 to 926 s each on 16 vCPUs (AMD EPYC).", "LAK ground state, with core levels and field gradients, in VASP (167 atoms): 597 s on 16 vCPUs (AMD EPYC).", "HSE06 ground state, with core levels and field gradients, in VASP (167 atoms): 2,969 s on 16 vCPUs (AMD EPYC)."]}